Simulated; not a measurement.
{"series": "Cu(acac)* + H* → Cu* + Hacac* (Hacac is acetylacetone (enol), C5H8O2) (acac is acetylacetonate, C5H7O2), on the clean faces of conductors", "what_changes": "the face", "about": "These values are gathered from the members' own records, and the series may have further members that aren't given here. A pair of members is compared in the methods that have both. The methods disagree on it if two put it in opposite orders, each by more than any stated margin, and it's otherwise too close to tell if one is within that margin. Signs are counted likewise. A percentage is null where the mean size is within the margin. Agreement between methods doesn't show that they're right.", "quantities": [{"quantity": "the reaction's energy, in eV", "methods_and_checks": ["Plane-wave PAW DFT. rev-vdW-DF2 made the structures and vibrations, from starts that learned potentials proposed, and r²SCAN+rVV10, optB88-vdW and RPBE are single points on those structures. optB88-vdW is close kin to rev-vdW-DF2, so their agreement shows little, and RPBE has no dispersion, so it binds large fragments too weakly. A star marks what is adsorbed. Each fragment is alone in its cell on a clean face, where a film that grows is crowded and rough. Energies are electronic, with no zero-point energy unless they say so. Against 9 binding energies of H, O and small molecules on Ru, Rh and Ir, derived from measurements, the mean absolute error was 0.33 eV (29% of the mean size) in rev-vdW-DF2, 0.49 (43%) in r²SCAN+rVV10, 0.33 (29%) in optB88-vdW and 0.29 (25%) in RPBE. In rev-vdW-DF2, all of them were too strong. RPBE's error is mostly that of NH₃ and two alkanes, which it binds too weakly or not at all. In rev-vdW-DF2, 7 differences between them of over 0.2 eV (0.61 on average) were 25% off, and 100% had the right sign. So rev-vdW-DF2 missed our pass mark (0.2 eV and 25%, with differences under 50% off and 85% right in sign). Trends between faces are barely tested. No measured case had a halogen, a precursor or a large ligand, or was on Mo or a compound. In all 26 whole reactions that were checked against tabulated enthalpies (of metal halides, carbonyls and RuO₄), all four methods put the way from the gaseous precursor to the film too far uphill, by a mean 1.6 to 1.9 eV a molecule (47% to 57% of the mean size). Their spread doesn't show this error, and how it's shared among the steps is unknown."], "members": [{"member": "Cu(111)", "rev-vdW-DF2": 0.47, "r²SCAN+rVV10": 0.8, "optB88-vdW": 0.44, "RPBE": 0.54}, {"member": "η₂-CuAl(001)", "rev-vdW-DF2": 0.26, "r²SCAN+rVV10": 0.43, "optB88-vdW": 0.35, "RPBE": 0.16}, {"member": "θ-CuAl₂(001)", "note": "Cu(acac)* moves distant atoms of the slab by up to 0.51 Å, so its energy may include a change of the face itself. Cu* moves distant atoms of the slab by up to 0.63 Å, so its energy may include a change of the face itself.", "rev-vdW-DF2": 0.58, "r²SCAN+rVV10": 0.52, "optB88-vdW": 0.79, "RPBE": 0.51}, {"member": "θ-CuAl₂(101)", "rev-vdW-DF2": 0.75, "r²SCAN+rVV10": 0.93, "optB88-vdW": 0.75, "RPBE": 1.11}], "agreement": {"margin": 0.05, "all methods but RPBE": {"on_each_member's_sign": {"agree": 4, "disagree": 0}, "on_each_pair's_order": {"agree": 4, "disagree": 1, "too_close_to_tell": 1}}, "all methods": {"on_each_member's_sign": {"agree": 4, "disagree": 0}, "on_each_pair's_order": {"agree": 4, "disagree": 1, "too_close_to_tell": 1}}, "r²SCAN+rVV10 against rev-vdW-DF2": {"on_each_member's_sign": {"agree": 4, "disagree": 0}, "on_each_pair's_order": {"agree": 5, "disagree": 1}, "mean_difference": 0.155, "mean_absolute_difference_as_percent_of_the_mean_size": 35.9, "mean_absolute_difference_in_changes_between_members_as_percent_of_their_mean_size": 74.7}, "optB88-vdW against rev-vdW-DF2": {"on_each_member's_sign": {"agree": 4, "disagree": 0}, "on_each_pair's_order": {"agree": 5, "disagree": 0, "too_close_to_tell": 1}, "mean_difference": 0.0675, "mean_absolute_difference_as_percent_of_the_mean_size": 16.0, "mean_absolute_difference_in_changes_between_members_as_percent_of_their_mean_size": 51.3}, "RPBE against rev-vdW-DF2": {"on_each_member's_sign": {"agree": 4, "disagree": 0}, "on_each_pair's_order": {"agree": 5, "disagree": 0, "too_close_to_tell": 1}, "mean_difference": 0.065, "mean_absolute_difference_as_percent_of_the_mean_size": 29.1, "mean_absolute_difference_in_changes_between_members_as_percent_of_their_mean_size": 96.2}}}, {"quantity": "the barrier, as the rise from the reactants to the highest of them, the top and the products, in eV", "methods_and_checks": ["Plane-wave PAW DFT. rev-vdW-DF2 made the structures and vibrations, from starts that learned potentials proposed, and r²SCAN+rVV10, optB88-vdW and RPBE are single points on those structures. optB88-vdW is close kin to rev-vdW-DF2, so their agreement shows little, and RPBE has no dispersion, so it binds large fragments too weakly. A star marks what is adsorbed. Each fragment is alone in its cell on a clean face, where a film that grows is crowded and rough. Energies are electronic, with no zero-point energy unless they say so. Against 15 barriers of small molecules on Ru, Rh, Ir and NiAl, derived from measurements (three are those of functionals that match molecular beams, one of them RPBE), the mean absolute error was 0.41 eV (46% of the mean size) in rev-vdW-DF2, 0.50 (55%) in r²SCAN+rVV10, 0.35 (39%) in optB88-vdW and 0.16 (18%) in RPBE. On average rev-vdW-DF2 put the 7 from the gas 0.56 eV (77%) too low, the 5 splittings on the surface 0.29 eV (31%) too low and the 3 recombinations 0.28 eV (22%) too high. In rev-vdW-DF2, 29 differences between them of over 0.2 eV (0.87 on average) were 58% off, and 86% had the right sign. So rev-vdW-DF2 missed our pass mark (0.2 eV and 25%, with differences under 50% off and 85% right in sign). RPBE met it. Trends between faces are barely tested. No measured case had a halogen, a precursor or a large ligand, or was on Mo or a silicide. In all 26 whole reactions that were checked against tabulated enthalpies (of metal halides, carbonyls and RuO₄), all four methods put the way from the gaseous precursor to the film too far uphill, by a mean 1.6 to 1.9 eV a molecule (47% to 57% of the mean size). Their spread doesn't show this error, and how it's shared among the steps is unknown."], "members": [{"member": "Cu(111)", "rev-vdW-DF2": 0.97, "r²SCAN+rVV10": 1.24, "optB88-vdW": 0.92, "RPBE": 1.08}, {"member": "η₂-CuAl(001)", "rev-vdW-DF2": 1.6, "r²SCAN+rVV10": 1.57, "optB88-vdW": 1.76, "RPBE": 1.7}, {"member": "θ-CuAl₂(001)", "note": "Cu(acac)* moves distant atoms of the slab by up to 0.51 Å, so its energy may include a change of the face itself. Cu* moves distant atoms of the slab by up to 0.63 Å, so its energy may include a change of the face itself.", "rev-vdW-DF2": 1.28, "r²SCAN+rVV10": 1.24, "optB88-vdW": 1.52, "RPBE": 1.33}, {"member": "θ-CuAl₂(101)", "note": "The Cu–O distance is already 2.34 Å in the minimum before this saddle, which is past what counts as a bond. The top moves an atom of the slab by 1.17 Å, so it doesn't simply lie on the face as that was cut. ", "r²SCAN+rVV10": 2.01, "optB88-vdW": 1.66, "RPBE": 1.42}]}]}